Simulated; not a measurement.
{"formula": "Pd8AuBi2", "space_group": "C2/m", "property": "Mössbauer parameters", "of": {"nucleus": "197Au"}, "method": {"name": "r²SCAN", "program": "dft", "known_error": "Those of linear gold(I) were 11 to 38% too small, and those of square-planar gold(III) up to 1.9 mm/s off, most of all where the measured one is near zero."}, "notes": ["Spin–orbit coupling is left out, which can move the gradients at and beside Au and Bi. In our tests it moved some heavy elements' by next to nothing, and Bi's in Bi₂Se₃ by over half."], "values": {"sites": {"Au": {"isomer_shift_mm_per_s": null, "quadrupole_splitting_mm_per_s": -0.51, "Vzz_1e21_V_per_m2": -4.66, "asymmetry": 0.36, "Vzz_axis": "at 45° to its shortest bond (to Pd)"}}}, "structure": {"cell": {"a": 14.808, "b": 4.12, "c": 6.548, "beta": 109.79}, "sites": [["Pd", "4i", 0.0851, 0, 0.4524], ["Pd", "4i", 0.172, 0, 0.9148], ["Pd", "4i", 0.3584, 0, 0.8057], ["Pd", "4i", 0.4637, 0, 0.2656], ["Au", "2a", 0, 0, 0], ["Bi", "4i", 0.2909, 0, 0.335]], "relaxed_in": "r²SCAN", "starting_structure": "a calculated one from the Alexandria database"}, "ground_state": {"method": "r²SCAN", "program": "dft", "energy_above_hull_meV_per_atom": 34, "magnetic_order": "none"}, "notes_on_the_results": {"notes": ["The parameters are for atoms at rest. Velocities are for the γ ray of 77.3 keV. The splitting has the sign of eQVzz, for the ground level's tabulated quadrupole moment Q of +547 mb (Stone, IAEA, INDC(NDS)-0833, 2021).", "At Au the isomer shift comes out as +0.94 mm/s.", "By Löwdin's projections in the DFT code, Au's d orbitals hold 9.72 electrons, and dxy + dx²−y² − (dxz + dyz)/2 − dz² is +0.01, with z along the axis of Vzz. These counts move charge from anions to cations, so they compare only between sites with like neighbours, and to about 0.03 electron. A positive imbalance makes Vzz more positive, but uneven p orbitals, which aren't counted, often outweigh it.", "The isomer shift is against a source in Pt, from the density at the nucleus by a straight line that is fitted to the measured shifts of 12 sites. It misses those by nearly a fifth of their range, so the shift isn't given as a value."]}, "run_times": {"this_property": ["r²SCAN single point with electric field gradients (11 atoms, 1,080 k-points): 28 s on 16 vCPUs (Intel Xeon).", "r²SCAN single point with electric field gradients on a coarser k-mesh as a check (11 atoms, 450 k-points): 29 s on 4 vCPUs (Intel Xeon).", "r²SCAN single point (11 atoms, 450 k-points): 22 s on 16 vCPUs (AMD EPYC).", "Together these used 15 vCPU-minutes."]}}